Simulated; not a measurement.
{"formula": "LiOsWO6", "space_group": "P4_2nm", "property": "electric field gradients and quadrupole couplings", "method": {"name": "r²SCAN", "program": "dft", "known_error": "These runs use the DFT code's usual PAW data, as the ground state did."}, "notes": ["The gradients are for atoms at rest. Vzz is the tensor's principal value of largest size. A coupling is the size of eQVzz/h, for the isotope's tabulated quadrupole moment Q (Stone, IAEA, INDC(NDS)-0833, 2021). A site's number counts its element's sites in the structure's order.", "Spin–orbit coupling is left out, which can move the gradients at and beside Os and W. In our tests it moved some heavy elements' by next to nothing, and Bi's in Bi₂Se₃ by over half.", "We haven't compared a gradient at Os and W with measurement, so the known error doesn't cover it.", "The gradients are those of the magnetic state, whose order, uneven filling of the orbitals or slight distortion can give a site a gradient or an asymmetry that the structure's symmetry forbids. Where it makes a site's atoms differ, the largest is given. An NQR line leaves out the hyperfine field of that order, which would split it.", "The gradient at Os depends on how its open d shell is filled, which spin–orbit coupling, left out here, can change. In our tests on four salts of Fe with nearly degenerate d orbitals, the splittings were mostly 1.6 to 3 times too large.", "The remaining notes are on the crystal's structure and ground state.", "The magnetic orders were compared without spin–orbit coupling, which is strong on Os, and can change which is lowest.", "r²SCAN can choose the wrong magnetic order, or give one to a crystal that really has none."], "caution": "The crystal's structure or ground state is in some doubt; see the notes after the results.", "values": {"sites": {"Li": {"Vzz_1e21_V_per_m2": 0.099, "asymmetry": 0.62, "isotope": "7Li", "quadrupole_coupling_size_MHz": 0.095, "highest_NQR_line_MHz": 0.051}, "Os": {"Vzz_1e21_V_per_m2": 6.11, "asymmetry": 0.22, "Vzz_axis": "at right angles to c (towards a neighbouring O)", "isotope": "189Os", "quadrupole_coupling_size_MHz": 127, "highest_NQR_line_MHz": 64.1}, "W": {"Vzz_1e21_V_per_m2": -3.37, "asymmetry": 0.28}, "O1": {"Vzz_1e21_V_per_m2": 4.24, "asymmetry": 0.15, "isotope": "17O", "quadrupole_coupling_size_MHz": 2.63, "highest_NQR_line_MHz": 0.784}, "O2": {"Vzz_1e21_V_per_m2": 5.6, "asymmetry": 0.52, "isotope": "17O", "quadrupole_coupling_size_MHz": 3.47, "highest_NQR_line_MHz": 0.992}, "O3": {"Vzz_1e21_V_per_m2": 5.6, "asymmetry": 0.59, "isotope": "17O", "quadrupole_coupling_size_MHz": 3.47, "highest_NQR_line_MHz": 0.981}}}, "structure": {"cell": {"a": 4.692, "c": 8.881}, "sites": [["Li", "2a", 0, 0, 0], ["Os", "2a", 0, 0, 0.3262], ["W", "2a", 0, 0, 0.6696], ["O", "4c", 0.1832, 0.1832, 0.498], ["O", "4c", 0.2097, 0.2097, 0.1772], ["O", "4c", 0.208, 0.208, 0.8133]], "relaxed_in": "r²SCAN", "starting_structure": "a calculated one from the Alexandria database"}, "ground_state": {"method": "r²SCAN", "program": "dft", "energy_above_hull_meV_per_atom": 38, "magnetic_order": "antiferromagnetic"}, "notes_on_the_results": {"notes": ["By Löwdin's projections in the DFT code, Os's d orbitals hold 5.66 electrons, and dxy + dx²−y² − (dxz + dyz)/2 − dz² is +0.01, with z along the axis of Vzz. These counts move charge from anions to cations, so they compare only between sites with like neighbours, and to about 0.03 electron. A positive imbalance makes Vzz more positive, but uneven p orbitals, which aren't counted, often outweigh it.", "The remaining notes are on the crystal's structure and ground state.", "Without a U, the gap in r²SCAN of a compound with moments on an open d shell can be several times too narrow."]}, "run_times": {"this_property": ["r²SCAN single point with electric field gradients (36 atoms, 128 k-points, spin-polarised): 7.2 min on 4 vCPUs (Intel Xeon).", "r²SCAN single point (36 atoms, 128 k-points, spin-polarised): 46 s on 16 vCPUs (Intel Xeon).", "Together these used 41 vCPU-minutes."]}}